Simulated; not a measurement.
{"formula": "CsKAu4P2", "space_group": "I-4m2", "property": "Mössbauer parameters", "of": {"nucleus": "197Au"}, "method": {"name": "r²SCAN+rVV10", "program": "dft", "known_error": "Those of linear gold(I) were 11 to 38% too small, and those of square-planar gold(III) up to 1.9 mm/s off, most of all where the measured one is near zero."}, "notes": ["Spin–orbit coupling is left out, which can move the gradients at and beside Au. In our tests it moved some heavy elements' by next to nothing, and Bi's in Bi₂Se₃ by over half.", "The line was fitted to shifts from −1.47 to +2.45 mm/s, so one outside that range may be further off.", "The remaining notes are on the crystal's structure and ground state.", "With spin–orbit coupling a gap in r²SCAN+rVV10 is usually too narrow, so it needn't be nearer the real one than the gap without."], "caution": "The crystal's structure or ground state is in some doubt; see the notes after the results.", "values": {"sites": {"Au": {"isomer_shift_mm_per_s": null, "quadrupole_splitting_mm_per_s": -6.39, "Vzz_1e21_V_per_m2": -57.6, "asymmetry": 0.53, "Vzz_axis": "towards a neighbouring P"}}}, "structure": {"cell": {"a": 5.853, "c": 14.529}, "sites": [["Cs", "2a", 0, 0, 0], ["K", "2c", 0, 0.5, 0.25], ["Au", "8i", 0.2475, 0, 0.3735], ["P", "2b", 0, 0, 0.5], ["P", "2d", 0, 0.5, 0.75]], "relaxed_in": "r²SCAN+rVV10", "starting_structure": "a calculated one from the Open Quantum Materials Database"}, "ground_state": {"method": "r²SCAN+rVV10", "program": "dft", "energy_above_hull_meV_per_atom": 49, "magnetic_order": "none"}, "notes_on_the_results": {"notes": ["The parameters are for atoms at rest. Velocities are for the γ ray of 77.3 keV. The splitting has the sign of eQVzz, for the ground level's tabulated quadrupole moment Q of +547 mb (Stone, IAEA, INDC(NDS)-0833, 2021).", "At Au the isomer shift comes out as +4.02 mm/s.", "By Löwdin's projections in the DFT code, Au's d orbitals hold 9.67 electrons, and dxy + dx²−y² − (dxz + dyz)/2 − dz² is +0.21, with z along the axis of Vzz. These counts move charge from anions to cations, so they compare only between sites with like neighbours, and to about 0.03 electron. A positive imbalance makes Vzz more positive, but uneven p orbitals, which aren't counted, often outweigh it.", "The isomer shift is against a source in Pt, from the density at the nucleus by a straight line that is fitted to the measured shifts of 12 sites. It misses those by nearly a fifth of their range, so the shift isn't given as a value.", "The remaining notes are on the crystal's structure and ground state.", "The crystal's relaxation began in space group I-4 with 8 atoms in the primitive cell, and ended within 0.03 Å of the higher symmetry of space group I-4m2.", "At its size, the gap in r²SCAN+rVV10 is typically 20 to 40% too narrow, by our tests, and can be under half the real one."]}, "run_times": {"this_property": ["r²SCAN+rVV10 single point with electric field gradients (8 atoms, 147 k-points): 45 s on 4 vCPUs (Intel Xeon).", "r²SCAN+rVV10 single point (8 atoms, 147 k-points): 35 s on 4 vCPUs (Intel Xeon).", "Together these used 5.3 vCPU-minutes."]}}